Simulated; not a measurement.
{"formula": "Mg2CoGe", "space_group": "P6_3/mmc", "property": "plasma frequency and Fermi velocity", "method": {"name": "r²SCAN", "program": "The DFT code and BoltzTraP2 26.3.1", "known_error": "In our tests on 28 metals, its plasma frequencies missed the measured ones by 13% in the median and were mostly too high, most of all in the magnets Fe and FeSn, at 1.7 and 2.6 times the measured."}, "notes": ["BoltzTraP2 interpolated the bands from 816 irreducible k-points. The sums over the Fermi surface are at 300 K, without spin–orbit coupling. The plasma frequency is Drude's, unscreened. All electrons are taken to have one mean free path λ, which isn't calculated. Correlations that make electrons heavier are left out.", "The remaining notes are on the crystal's structure and ground state.", "r²SCAN puts the magnetic metals Cr, Fe and Co too low in energy beside many of their compounds, so one that has been made can seem unstable, most of all where that element is among its competing phases."], "structure": {"cell": {"a": 4.101, "c": 8.888}, "sites": [["Mg", "4f", "1/3", "2/3", 0.5871], ["Co", "2c", "1/3", "2/3", 0.25], ["Ge", "2b", 0, 0, 0.25]], "relaxed_in": "r²SCAN", "starting_structure": "a calculated one from the Alexandria database"}, "values": {"plasma_frequency_eV": 4.21, "rms_fermi_velocity_1e5_m_per_s": 6.46, "resistivity_times_mean_free_path_1e-16_ohm_m2": 18.5, "lowest_plasma_frequency_eV": 0.75, "highest_plasma_frequency_eV": 5.13, "resistivity_times_mean_free_path_along_best_axis_1e-16_ohm_m2": 12.5, "resistivity_times_mean_free_path_along_worst_axis_1e-16_ohm_m2": 461}, "ground_state": {"method": "r²SCAN", "program": "dft", "energy_above_hull_meV_per_atom": 139, "magnetic_order": "none"}, "notes_on_the_results": {"notes": ["The plasma frequency is 5.13 eV in the ab plane and 0.75 along c, with a root mean square of 4.21. On their own k-mesh, these sums have 0.26 states per eV and atom at the Fermi level.", "The resistivity times λ is 12.5 × 10⁻¹⁶ Ω m² in the ab plane and 461 along c, with a harmonic mean of 18.5."]}, "run_times": {"this_property": ["r²SCAN single point with band energies, 2 runs (8 atoms, 500 k-points): 11 s (bands at 64 k-points) and 15 s (bands at 150 k-points) on 4 vCPUs (AMD EPYC).", "r²SCAN single point with band energies, 5 runs (8 atoms, 500 k-points): from 5 s (bands at 320 k-points) to 13 s (bands at 816 k-points) on 16 vCPUs (AMD EPYC), summing to 43 s.", "BoltzTraP2, band interpolation and Boltzmann transport, 4 runs (8 atoms, 5 bands): from 5 s (64 irreducible k-points) to 7 s (816 irreducible k-points) on 4 vCPUs (AMD EPYC), summing to 24 s.", "Together these used 15 vCPU-minutes."]}}